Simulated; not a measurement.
{"film": "amorphous In–Ga–Zn oxide (In:Ga:Zn = 2:1:2)", "defect": "two H in an oxygen vacancy", "method": "Plane-wave PAW DFT in VASP 6.6.1, with the potentials In_d, Ga_d_GW, Zn, O and H, at 450 eV, in a periodic amorphous cell of about 72 metal atoms, made self-consistent at the one k-point (¼, ¼, ¼). Each run begins with a rough one in PBEsol, which in a charged cell gives a BRMIX warning, as it starts from neutral atoms. Every run is a single point at a structure that r²SCAN relaxed in our DFT code, in a cell that a learned potential had quenched. A defect's structure is a minimum from a search about one site. It needn't be the lowest there, nor its charge the stable one. The cell has one defect for about 100 O, and a uniform background cancels any charge. Its O are matched to the perfect film's by the least movement, which also names any vacant site, and a distance from the defect is from the nearest of that site and its H. r²SCAN and LAK are meta-GGAs, and HSE06 is a screened hybrid. A shift is a core electron's binding energy, as XPS sees it, less its element's mean in the perfect cell. An initial-state shift has no hole, and is that of the depth of r²SCAN's 1s level, for the metals too. A shift with the hole comes from the cost in total energy of taking an electron from one atom's O 1s, In 3d, Ga 2p or Zn 2p shell and out of the cell, while the valence electrons relax, without spin, and the atoms and the other core electrons are held. That cost less the 1s level's depth is set against its mean over eight O, or two atoms of that metal, drawn at random from the perfect cell, and the difference is added to the initial-state shift. A defect's cell is aligned with the perfect one on the levels of the half of the atoms that lie furthest from the defect. The atoms described are any hydroxyl's O, the nearest metal to any H on metal and, where electrons are trapped, the nearby metal or pair of metals whose spheres gain most s electrons in r²SCAN. Beside an H, those must also match the metals that hold the electrons in our DFT code. If that leaves no O or no metal, the most changed one is added, which is that within 4 Å whose 1s level the defect moves most, up or down. In, Ga and Zn count as bonded to O within 2.65, 2.35 and 2.5 Å, and to H within 2.45, 2.2 and 2.25, and H to O within 1.3.", "film's_making": "The film is modelled by 7 cubic, periodic and stoichiometric cells of 161 atoms, with no surface and no hydrogen of their own. A learned potential cooled each from a melt, at 10 K/ps from 1,900 to 700 K, at no pressure. 1 more of this film's cells was dropped for beginning to crystallise. r²SCAN relaxed the cells to zero pressure, though a cube keeps a shear stress of about 1 GPa, and aged them: it put a vacancy (neutral, and +2) or a proton at each O, or a hydride beside each metal atom, relaxed, undid that and relaxed again, and kept any form that was over 0.04 eV lower with no O–O or metal–metal bond. A wider search can still find lower ones. A sputtered or ALD film isn't made so, and its structure may differ.", "known_errors": "An initial-state shift can have the wrong sign beside a defect: in our first 450 or so defects, r²SCAN's hole added 0.4 to 1.0 eV at a hydroxyl, and took 0.3 to 1.0 eV from a metal with trapped electrons, 0.2 ± 0.1 from a hydride's metal and 0.1 ± 0.2 from an O beside a vacancy. Beside a charged defect that was alone, with no free carriers, the shifts would be roughly 0.2 eV higher for each positive charge and lower for each negative one, which can be 100% of them, and that isn't added. The few drawn atoms leave the zero of the shifts with a hole unsure by about 0.04 eV, or 8% of a shift of 0.5 eV. In five defects' cells, a cutoff of 600 eV or four k-points moved r²SCAN's shifts by at most 0.01 eV, or 2% of their mean size. Between gases, such shifts were within about 5% of those of PySCF with all electrons, though each metal had only two or three gases. No larger cell was tried, and no second code has repeated a film.", "lab_check": "Against hydroxyls' measured O 1s shifts in eight crystalline hydroxides and oxyhydroxides, r²SCAN's were 14% (0.16 eV) off on average, mostly too small, which passes our bar of 25%. LAK's and HSE06's were 12% off. In amorphous InGaZnO₄, ZnGa₂O₄ and ZnAl₂O₄, seven separations of O 1s from a metal's line, less the same in that metal's own oxide, were 92% (0.23 eV) off in r²SCAN, which misses that bar, though the sources themselves scatter by 0.1 to 0.3 eV. The shifts of metal–metal bonds in GaSe and InSe had the right sign and were 33% too small, but are too few for a test. No shift at a vacancy or a hydride was checked.", "series": "XPS shifts: pairs of H in oxygen vacancies in amorphous In–Ga–Zn oxide (In:Ga:Zn = 2:1:2)", "cell": {"name": "cell 7, site 105", "atoms_with_no_defect": "In28 Ga14 Zn28 O91", "side_Å": 12.69, "film's_density_g/cm³": 6.03}, "charge": "+2", "hydrogen_is": "one H on metal and a hydroxyl", "metals_about_the_vacant_site_in_the_perfect_film": "In2Zn", "atoms_within_4_Å_of_the_defect_or_described_below,_by_their_numbers_in_this_cell,_xyz_in_Å": "the vacant site: 0.13 0.51 -0.16; H 160: 0.00 0.00 0.00; H 161: -2.90 -1.81 -1.87; O 154: -2.71 -0.94 -2.25; In 3: -1.01 -0.06 -1.42; O 111: -2.96 -3.10 -0.18; O 85: -3.01 -3.75 -2.96; Zn 42: -1.43 0.49 1.79; O 145: 1.64 2.39 -0.43; O 157: 2.12 -1.40 0.39; Zn 43: -4.16 -0.01 -3.32; O 102: -1.68 1.96 -1.47; Zn 54: -0.09 3.06 -0.91; Zn 45: 0.86 -1.74 1.97; Zn 68: -4.33 -4.13 -1.35; O 153: -2.75 -0.04 0.48; In 0: 2.91 0.64 -0.51; O 151: -0.11 -0.34 2.79; Ga 29: -3.48 -1.68 0.95; O 84: 0.36 -1.99 -2.09; In 22: -0.74 -3.78 -3.10; In 10: -3.50 -2.86 -4.85; Ga 39: 1.24 -2.94 -0.72; Zn 46: -1.37 -0.83 -4.60; O 73: -3.34 -0.64 -4.90; O 144: 0.10 -3.20 0.82; O 80: -0.21 0.23 -3.44; O 127: -1.80 2.34 1.89; Ga 28: -1.53 -4.27 0.01; O 113: -6.03 -0.62 -2.70; O 116: -6.11 -3.11 -1.63; O 123: 2.68 0.19 -2.52; Ga 36: 1.31 -0.80 -3.20; Zn 62: -6.15 -1.17 -0.64; O 75: -1.11 -2.75 -4.89; O 117: -5.29 -1.77 0.97; Zn 59: -0.50 3.76 1.67; Ga 33: 2.64 3.25 1.01; O 125: 3.57 1.62 1.30; O 79: -0.11 -4.47 -1.24; In 23: -3.57 1.79 -0.50; Ga 41: 6.12 -2.38 -3.28", "about_this_form": ["This form is a minimum in r²SCAN, but not in HSE06. Relaxing it in HSE06 in our DFT code led to another structure, with a move of 0.8 Å and a formation energy about 0.3 eV lower. All values here, HSE06's included, are at r²SCAN's structure.", "The film doesn't go back once this defect is undone, so its changes include a lasting rearrangement."], "atoms": [{"line": "O 1s of atom 154", "is": "a hydroxyl's O", "neighbours_(and_how_many_O_each_metal_has)": "Zn at 2.03 Å (4 O), In at 2.08 Å (5 O); H at 0.973 Å", "from_the_defect_Å": 0.97, "in_the_perfect_film": "Zn at 1.92 Å (4 O), Zn at 2.00 Å (4 O), In at 2.05 Å (6 O)", "moved_from_there_Å": 0.42, "initial-state_shift_in_r²SCAN_eV": 0.73, "of_which_the_change_from_the_perfect_film_eV": 1.23, "shift_with_the_hole_eV": {"r²SCAN": 1.43, "LAK": 1.59, "HSE06": 1.44}}, {"line": "In 3d of atom 3", "is": "the nearest metal to an H on metal", "neighbours": "O at 2.08, 2.13, 2.20, 2.46 and 2.57 Å; H at 1.75 Å; nearest metal Ga at 3.02 Å", "from_the_defect_Å": 1.75, "in_the_perfect_film": "O at 2.05, 2.09, 2.15, 2.25, 2.40 and 2.48 Å; nearest metal Ga at 3.10 Å", "moved_from_there_Å": 0.34, "initial-state_shift_in_r²SCAN_eV": 0.48, "of_which_the_change_from_the_perfect_film_eV": 0.34, "shift_with_the_hole_eV": {"r²SCAN": 0.43, "LAK": 0.42, "HSE06": 0.42}}], "other_atoms_within_4_Å": {"columns": "the atom (and its neighbours), its distance from the defect in Å, its initial-state shift in r²SCAN, and the change in that from the perfect film, in eV", "rows": ["O 111 (Ga2Zn) 2.12 0.43 0.15", "O 85 (In3Zn) 2.23 0.04 -0.08", "Zn 42 (3 O, was 4 O) 2.34 0.50 0.57", "O 145 (InGaZn, was In2GaZn) 2.43 -0.17 -0.22", "O 157 (InGa2Zn) 2.57 0.65 0.11", "Zn 43 (4 O) 2.64 0.37 0.49", "O 102 (In2Zn2) 2.67 0.23 0.39", "Zn 54 (4 O) 2.67 0.34 0.08", "Zn 45 (4 O) 2.77 0.24 0.09", "Zn 68 (4 O) 2.78 0.35 0.21", "O 153 (In2GaZn) 2.79 0.42 0.09", "In 0 (6 O, was 5 O) 2.81 0.32 0.01", "O 151 (InZn2) 2.81 0.31 0.07", "Ga 29 (4 O) 2.88 -0.06 0.06", "O 84 (In2Ga2) 2.90 0.69 -0.10", "In 22 (6 O) 3.17 0.39 0.06", "In 10 (6 O) 3.21 0.28 0.00", "Ga 39 (5 O) 3.27 0.16 0.02", "Zn 46 (4 O) 3.28 0.02 -0.04", "O 73 (In2Zn2) 3.29 0.12 0.08", "O 144 (Ga2Zn2) 3.31 0.56 0.21", "O 80 (InGaZn2) 3.32 0.27 -0.14", "O 127 (GaZn2, was InGaZn2) 3.36 0.06 -0.32", "Ga 28 (5 O) 3.38 0.26 0.08", "O 113 (Ga2Zn2) 3.45 0.52 0.36", "O 116 (GaZn3) 3.47 0.32 -0.16", "O 123 (In2Ga) 3.49 0.42 0.01", "Ga 36 (4 O) 3.52 0.02 -0.07", "Zn 62 (5 O) 3.54 -0.03 0.10", "O 75 (In3Zn) 3.64 0.56 0.07", "O 117 (InGaZn) 3.72 -0.17 -0.13", "Zn 59 (4 O) 3.79 -0.03 -0.04", "Ga 33 (5 O) 3.90 -0.37 -0.22", "O 125 (In2GaZn) 3.90 0.25 -0.24", "O 79 (In2Ga2) 3.90 0.34 0.09", "In 23 (5 O) 3.91 0.38 0.23", "Ga 41 (4 O) 3.98 0.05 -0.06"]}, "initial-state_shifts_in_r²SCAN_of_the_cell's_89_O_other_than_a_hydroxyl's": {"mean_change_from_the_perfect_film_of_the_19_within_4_Å_eV": 0.01, "greatest_eV": {"here": 0.73, "at_the_same_sites_in_the_perfect_film": 0.9}, "number_over_+0.8_eV": {"here": 0, "at_the_same_sites_in_the_perfect_film": 1}}, "rough_addition_to_the_shifts_beside_the_defect_if_it_were_alone,_with_no_background_or_free_carriers,_as_a_point_charge_in_the_film's_calculated_static_permittivity_eV": 0.41, "mean_seconds_for_one_hole_on_16_vCPUs,_with_the_last_two_starting_from_r²SCAN's_orbitals": {"the start in PBEsol": 247, "r²SCAN": 370, "LAK": 422, "HSE06": 2464}, "run_times": ["r²SCAN ground state, with core levels and field gradients, in VASP, 2 runs (161 to 162 atoms): 686 to 729 s each on 16 vCPUs (AMD EPYC).", "single points with a core hole in r²SCAN, then LAK, then HSE06, in VASP, 2 runs (162 atoms): 3,335 to 3,677 s each on 16 vCPUs (AMD EPYC, Intel Xeon).", "LAK ground state, with core levels and field gradients, in VASP (162 atoms): 709 s on 16 vCPUs (Intel Xeon).", "HSE06 ground state, with core levels and field gradients, in VASP (162 atoms): 3,916 s on 16 vCPUs (AMD EPYC)."]}